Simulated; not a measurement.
{"formula": "Li4RaB2N4", "space_group": "C2/c", "property": "electric field gradients and quadrupole couplings", "method": {"name": "r²SCAN", "program": "dft", "known_error": "In our tests on 74 crystals, 83 quadrupole couplings of various elements lay typically 10% from the measured ones, and within 25% four times in five, though small ones can be far off."}, "notes": ["The gradients are for atoms at rest. Vzz is the tensor's principal value of largest size. A coupling is the size of eQVzz/h, for the isotope's tabulated quadrupole moment Q (Stone, IAEA, INDC(NDS)-0833, 2021). A site's number counts its element's sites in the structure's order.", "We haven't compared a gradient at Ra with measurement, so the known error doesn't cover it.", "The values leave out spin–orbit coupling.", "The remaining notes are on the crystal's structure and ground state.", "Nearly all the compounds of Ra from which the hull is built are copies of like elements' compounds, so a missing competing phase is likelier than usual.", "The gap in r²SCAN is typically 20 to 30% too narrow, by our tests."], "caution": "Some of these results are doubtful; see the notes after them.", "values": {"sites": {"Li1": {"Vzz_1e21_V_per_m2": 0.192, "asymmetry": 0.58, "isotope": "7Li", "quadrupole_coupling_size_MHz": 0.186, "highest_NQR_line_MHz": 0.098}, "Li2": {"Vzz_1e21_V_per_m2": 0.059, "asymmetry": 0.94, "isotope": "7Li", "quadrupole_coupling_size_MHz": 0.057, "highest_NQR_line_MHz": 0.033}, "Ra": {"Vzz_1e21_V_per_m2": -28.7, "asymmetry": 0.02}, "B": {"Vzz_1e21_V_per_m2": -3.56, "asymmetry": 0.02, "Vzz_axis": "towards a neighbouring N", "isotope": "11B", "quadrupole_coupling_size_MHz": 3.49, "highest_NQR_line_MHz": 1.75}, "N1": {"Vzz_1e21_V_per_m2": -1.2, "asymmetry": 0.68, "isotope": "14N", "quadrupole_coupling_size_MHz": 0.592, "highest_NQR_line_MHz": 0.545}, "N2": {"Vzz_1e21_V_per_m2": -1.54, "asymmetry": 0.53, "isotope": "14N", "quadrupole_coupling_size_MHz": 0.761, "highest_NQR_line_MHz": 0.671}}}, "structure": {"cell": {"a": 8.2, "b": 8.133, "c": 8.113, "beta": 105.4}, "sites": [["Li", "8f", 0.082, 0.0902, 0.1225], ["Li", "8f", 0.1328, 0.3043, 0.3783], ["Ra", "4e", 0, 0.686, 0.25], ["B", "8f", 0.2245, 0.4465, 0.0952], ["N", "8f", 0.1198, 0.3339, 0.1284], ["N", "8f", 0.1698, 0.0581, 0.4401]], "relaxed_in": "r²SCAN", "starting_structure": "a guess, made by putting other elements into another crystal's structure, with its cell estimated from like compounds, by learned potentials and a fit to DFT's volumes"}, "ground_state": {"method": "r²SCAN", "program": "dft", "energy_above_hull_meV_per_atom": 0, "magnetic_order": "none"}, "notes_on_the_results": {"notes": ["Among the atoms of B, Vzz lies along 2 different directions.", "By Löwdin's projections, B's p orbital along the axis of Vzz holds 0.82 electrons, and the two across it 0.71 each on average. These counts move charge from anions to cations, so they compare only between sites with like neighbours, and to about 0.03 electron. In our tests an imbalance of under 0.2 electron followed the gradient poorly.", "Where the asymmetry is near 1, Vzz's sign and axis say little.", "The remaining notes are on the crystal's structure and ground state.", "The crystal's relaxation moved far from the starting structure.", "The crystal's relaxation began in space group P-1 with 22 atoms in the primitive cell, and ended within 0.03 Å of the higher symmetry of space group C2/c."]}, "run_times": {"this_property": ["r²SCAN single point with electric field gradients (22 atoms, 160 k-points): 15 s on 16 vCPUs (Intel Xeon).", "r²SCAN single point (22 atoms, 160 k-points): 23 s on 16 vCPUs (Intel Xeon).", "Together these used 10 vCPU-minutes."]}}